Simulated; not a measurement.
{"step": "cyclo[CH2CH2CH2CH2CH]* → cyclo[CH2CH2CH2CHCH]* + H*", "face": "IrSi(011)", "about": "Part of a network of reactions for the thermal atomic layer deposition of IrSi on itself. The slab was cut from the crystal at rev-vdW-DF2's lattice (a = 5.556, b = 3.295, c = 6.265 Å), and is 7.4 Å thick, with its lowest 50% of atoms held and Si outermost. In rev-vdW-DF2 it had the lowest surface energy, by only 1 to 3%, of 38 endings of 9 low-index faces that aren't polar, each in its smallest cell, at chemical potentials midway between those of the film's equilibria with its two neighbouring solids. In rev-vdW-DF2's tests of this slab with Cl, CO and an adatom, a finer k-mesh than the energies' moved an energy of adsorption by up to 0.03 eV (1.6%), and more held layers by 0.07 eV (4.1%), where the percentages are of those energies' mean size.", "method": "Plane-wave PAW DFT in our DFT code. rev-vdW-DF2 made the structures and vibrations, from starts that learned potentials proposed, and r²SCAN+rVV10, optB88-vdW and RPBE are single points on those structures. optB88-vdW is close kin to rev-vdW-DF2, so their agreement shows little, and RPBE has no dispersion, so it binds large fragments too weakly. A star marks what is adsorbed. Each fragment is alone in its cell on a clean face, where a film that grows is crowded and rough. Energies are electronic, with no zero-point energy unless they say so. The slab is Ir48Si48, with its lowest 48 atoms held, in a cell of 1.57 nm² by 25 Å, with a dipole correction. Its k-mesh is 2×2 shifted for structures and 2×2 shifted for energies, which are extrapolated from a Gaussian smearing of 0.2 eV. Each energy had a search for lower electronic states. rev-vdW-DF2's also tested for a magnet, and the other methods have spin only where it found one. Wavenumbers are with the slab held still, so by the reduced mass the stretch of a bond to one of its atoms is too low, by up to about half where that atom is much the lighter. Reactants and products are each at their lowest found, and apart, from runs that aren't among those timed here. Atoms count as bonded within 1.22 times the sum of their covalent radii plus 0.1 Å, and hollows of different stacking aren't told apart.", "search": "The learned potential PET-MAD began 18 scans and 40 guesses with the bonds half made, and refined the lowest, which it also tried at 24 other places. Another learned potential climbed from 32 copies of the lowest tops. DFT tried 3 of the lowest paths, and a lower one may exist. Moves between sites and conformers are taken to be faster than the step. One calculator jumped between all these structures, which is the likely cause of any warning on its trajectory's energy.", "known_errors": ["Against 15 barriers of small molecules on Ru, Rh, Ir and NiAl, derived from measurements (three are those of functionals that match molecular beams, one of them RPBE), the mean absolute error was 0.41 eV (46% of the mean size) in rev-vdW-DF2, 0.50 (55%) in r²SCAN+rVV10, 0.35 (39%) in optB88-vdW and 0.16 (18%) in RPBE. On average rev-vdW-DF2 put the 7 from the gas 0.56 eV (77%) too low, the 5 splittings on the surface 0.29 eV (31%) too low and the 3 recombinations 0.28 eV (22%) too high. In rev-vdW-DF2, 29 differences between them of over 0.2 eV (0.87 on average) were 58% off, and 86% had the right sign. So rev-vdW-DF2 missed our pass mark (0.2 eV and 25%, with differences under 50% off and 85% right in sign). RPBE met it. Trends between faces are barely tested. No measured case had a halogen, a precursor or a large ligand, or was on Mo or a silicide.", "A random 162 steps were searched again on PET-MAD alone, about three times as hard and from another seed. In rev-vdW-DF2 its top was over 0.1 eV lower (about 14% of a typical barrier) in 24, and that much higher in 11. Only 10 of the lower ones were converged saddles that lead to the products, and those were at most 0.5 eV lower.", "As a test of the program alone, VASP made r²SCAN+rVV10 single points on the same structures for 1099 steps of smaller fragments without spin. Its barriers differed from our DFT code's by a mean 0.004 eV (0.6% of their mean size), and by at most 0.03."], "outcome": "The top is a saddle that was converged on DFT's forces, with a negative curvature along its mode. DFT relaxations from its two sides gave the structures before and after it. Those could stop at 0.05 eV/Å, so either may be a shelf and no true minimum.", "top_above_the_reactants_eV": {"rev-vdW-DF2": 0.97, "r²SCAN+rVV10": 1.01, "optB88-vdW": 1.05, "RPBE": 1.04, "range": "0.08 eV, 8% of their mean size (0.08 eV without RPBE)"}, "reaction_energy_eV": {"rev-vdW-DF2": 0.35, "r²SCAN+rVV10": 0.25, "optB88-vdW": 0.42, "RPBE": 0.42, "range": "0.17 eV, 47% of their mean size (0.17 eV without RPBE)", "signs": "agree"}, "rates": {"about": "By transition-state theory, at kT/h over the highest in free energy of the top and the two sides, with no tunnelling, diffusion or count of equivalent paths. Where two fragments meet, a constant is per site, and is to be multiplied by both coverages. The adsorbate's atoms vibrate harmonically on a rigid slab, with imaginary modes and those under 50 cm⁻¹ raised to that, which understates the entropy of what is loosely bound.", "°C": [200, 300, 400], "forward": {"rev-vdW-DF2_zero_point_change_to_the_top_eV": -0.17, "rev-vdW-DF2_prefactor_over_the_top_at_300_°C_per_s": "3.3e+12", "log10_rate_constant_per_s": {"rev-vdW-DF2": [3.8, 5.4, 6.5], "r²SCAN+rVV10": [3.4, 5.1, 6.2], "optB88-vdW": [3.1, 4.8, 6.0], "RPBE": [3.2, 4.9, 6.1], "range": [0.7, 0.6, 0.5], "range_without_RPBE": [0.7, 0.6, 0.5]}}, "backward": {"rev-vdW-DF2_zero_point_change_to_the_top_eV": -0.06, "rev-vdW-DF2_prefactor_over_the_top_at_300_°C_per_s": "1.6e+13", "log10_rate_constant_per_s": {"rev-vdW-DF2": [7.1, 8.2, 9.0], "r²SCAN+rVV10": [5.7, 7.1, 8.0], "optB88-vdW": [7.1, 8.2, 9.0], "RPBE": [7.3, 8.3, 9.1], "range": [1.6, 1.2, 1.1], "range_without_RPBE": [1.4, 1.1, 1.0]}}}, "in_rev-vdW-DF2": {"apart": {"cyclo[CH2CH2CH2CH2CH]*": "C to 1 Si", "cyclo[CH2CH2CH2CHCH]*": "C to 1 Si (×2)", "H*": "H to 1 Ir"}, "along_the_path": {"before": {"eV_against_the_top_on_the_structures_mesh": -0.93, "parting_C3–H4_Å": 1.1, "bonded": "C to 1 Si"}, "top": {"eV_against_the_top_on_the_structures_mesh": 0.0, "parting_C3–H4_Å": 1.82, "bonded": "C to 1 Si; H to 1 Ir"}, "after": {"eV_against_the_top_on_the_structures_mesh": -0.18, "parting_C3–H4_Å": 2.7, "bonded": "H to 1 Ir"}}, "at_the_top": {"bonds_to_the_slab_Å": {"C1–Si(s)": [2.04], "H4–Ir(s)": [1.65]}, "own_bonds_Å": {"C1–C3": 1.43, "C3–C6": 1.49, "C6–C9": 1.54, "C1–C12": 1.54, "C9–C12": 1.54}, "bader_charge_e": -0.32, "bader_charges_e": {"C1": -0.45, "C3": -0.05, "C6": 0.02, "C9": 0.03, "C12": 0.04}, "work_function_eV": {"clean": 4.95, "with_it": 4.29}, "d_band_centre_of_the_bonded_atoms_when_clean_eV": -2.08, "largest_move_of_a_slab_atom_Å": 0.2, "wavenumbers_cm-1": "252i 51 74 136 160 192 241 418 487 574 646 723 762 779 836 886 895 923 955 993 1018 1050 1101 1166 1182 1233 1255 1275 1310 1348 1379 1425 1444 1727 2760 2879 2914 2929 2977 3003 3008 3087", "structure_Å": "C1 0.00 0.00 2.20; H2 0.07 -1.09 2.31; C3 1.19 0.76 2.46; H4 1.91 1.18 0.85; H5 2.18 0.31 2.57; C6 0.85 2.11 2.99; H7 1.27 2.21 4.01; H8 1.32 2.94 2.41; C9 -0.70 2.18 2.98; H10 -1.03 2.70 2.06; H11 -1.11 2.72 3.84; C12 -1.16 0.71 2.92; H13 -2.12 0.59 2.40; H14 -1.26 0.28 3.93; Si(s) -0.19 0.20 0.18; Ir(s) 1.79 1.39 -0.79"}}, "run_times": ["a search for a fragment's poses with the learned potential PET-MAD (110 atoms): 747 s on 16 vCPUs (Intel Xeon).", "a search for a step's saddles with the learned potential PET-MAD (110 atoms): 969 s on 16 vCPUs (AMD EPYC).", "rev-vdW-DF2 search for a saddle and its ends in our DFT code, with the learned potential PET-MAD choosing the steps (110 atoms): 990 s on 16 vCPUs (AMD EPYC).", "rev-vdW-DF2 relaxation of a slab in our DFT code (96 atoms): 55 s on 16 vCPUs (AMD EPYC).", "rev-vdW-DF2 single point on a slab in our DFT code, with a search for lower electronic states, 3 runs (96 to 110 atoms): 29 to 406 s each on 16 vCPUs (AMD EPYC, Intel Xeon).", "r²SCAN+rVV10 single point on a slab in our DFT code, with a search for lower electronic states, 2 runs (96 to 110 atoms): 116 to 159 s each on 16 vCPUs (AMD EPYC).", "optB88-vdW single point on a slab in our DFT code, with a search for lower electronic states, 2 runs (96 to 110 atoms): 31 to 56 s each on 16 vCPUs (AMD EPYC, Intel Xeon).", "RPBE single point on a slab in our DFT code, with a search for lower electronic states, 2 runs (96 to 110 atoms): 21 to 35 s each on 16 vCPUs (AMD EPYC).", "searches for saddles and their ends with a learned potential, and not DFT (110 atoms): 88 s on one shared H100.", "rev-vdW-DF2 force constants of an adsorbate by finite differences in our DFT code, 3 runs (110 atoms): 713 to 935 s each on 16 vCPUs (Intel Xeon)."]}